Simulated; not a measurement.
{"formula": "TlRu(SO4)2", "space_group": "C2/m", "property": "band gap", "method": {"name": "HSE06, without phonons or spin–orbit coupling", "program": "dft", "known_error": "In our one test on a magnet of a 4d or 5d metal HSE06's gap was about 2 eV wider than the measured one, and in 44 magnetic insulators of 3d metals it missed by 0.7 eV on average."}, "notes": ["Whether the gap is direct is judged in the zone of the magnetic cell, which is twice as large as the crystal's primitive cell and folds its bands.", "Spin–orbit coupling, which is left out, may narrow this gap.", "In our tests on 202 insulators with thallium, it took 0.15 eV off the gap in the median, and up to 1.0.", "An atomic sphere holds only a third to three quarters of a 4d or 5d ion's spin.", "The remaining notes are on the crystal's structure and ground state.", "The magnetic orders were compared without spin–orbit coupling, which is strong on Ru, and can change which is lowest.", "r²SCAN can choose the wrong magnetic order, or give one to a crystal that really has none."], "caution": "The crystal's structure or ground state is in some doubt; see the notes after the results.", "structure": {"cell": {"a": 8.13, "b": 5.192, "c": 8.215, "beta": 95.76}, "sites": [["Tl", "2a", 0, 0, 0], ["Ru", "2c", 0, 0, 0.5], ["S", "4i", 0.3791, 0, 0.6897], ["O", "4i", 0.2541, 0, 0.5478], ["O", "4i", 0.3179, 0, 0.8492], ["O", "8j", 0.0099, 0.2684, 0.3215]], "relaxed_in": "r²SCAN", "starting_structure": "a calculated one from the Alexandria database"}, "values": {"band_gap_eV": 2.4, "gap_type": "direct", "least_direct_gap_eV": 2.4, "band_gap_with_spin_orbit_eV": null, "sizes_of_the_largest_moments_within_atomic_spheres_μB": {"Ru": 0.65}}, "ground_state": {"method": "r²SCAN", "program": "dft", "energy_above_hull_meV_per_atom": 7, "band_gap_eV": 0.76, "band_gap_with_spin_orbit_eV": 0.75, "magnetic_order": "antiferromagnetic"}, "notes_on_the_results": {"notes": ["HSE06 with spin–orbit coupling isn't set up here for magnets. The change that the coupling makes in r²SCAN would leave a gap of 2.39 eV, but what it does to this partly filled shell there needn't hold in HSE06.", "The remaining notes are on the crystal's structure and ground state.", "The crystal lies 7 meV per atom above another structure of this formula, one from our own calculations in space group R-3."]}, "run_times": {"this_property": ["HSE06 single point (24 atoms, 32 k-points, spin-polarised): 87 s on 16 vCPUs (Intel Xeon)."]}}